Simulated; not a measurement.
{"formula": "Pr2NiO4", "space_group": "I4/mmm", "property": "refractive index and optical absorption", "method": {"name": "r²SCAN+U by independent particles, moved to HSE06's gap, without excitons, local fields, phonons or spin–orbit coupling", "program": "our DFT code", "known_error": "We have no test on magnets or with 4f electrons held in the core, and in our tests on 54 other crystals with direct gaps over 1.2 eV, it missed the refractive index measured below the gap by 3% on average."}, "notes": ["In a magnet one shift for all transitions is crude, and those within an ion's own shell, which colour many such crystals, are missing. The 4f electrons of Pr are held in the core, so every transition from or to them is missing, and the real crystal can absorb light below these onsets.", "The onsets share the error of HSE06's gap. In our tests on 44 magnetic insulators of 3d metals, HSE06 missed the measured gap, mostly an edge of absorption, by 0.7 eV on average, and was usually too wide.", "The remaining notes are on the crystal's structure and ground state.", "A real form can lie above another if it is made at high pressure or temperature. DFT can also misrank two forms, as r²SCAN puts rutile above anatase, and hcp Co above bcc.", "Pr is calculated as trivalent, with its 4f electrons held in the core, so their moment and levels are left out. Its PAW file is pslibrary's, regenerated with an added f projector that was set by agreement with VASP.", "Pr's filled 4f level can really lie above the anions' bands, and narrow the gap greatly.", "In our tests on oxides of divalent Mn or Ni, the gap in r²SCAN with a U was mostly too narrow, by up to 1.8 eV.", "r²SCAN+U can choose the wrong magnetic order, or give one to a crystal that really has none."], "caution": "Some of these results are doubtful; see the notes after them.", "values": {"refractive_index_at_long_wavelengths": 2.15, "electronic_permittivity": 4.64, "refractive_index_at_589_nm": 2.21, "refractive_index_at_589_nm_by_polarisation": {"across c": 2.17, "along c": 2.27}, "birefringence_at_long_wavelengths": 0.094, "birefringence_at_589_nm": 0.098, "abbe_number": null, "onset_of_direct_absorption_at_1_per_μm_eV": 4.22, "onset_above_band_gap_eV": 1.84, "onset_of_direct_absorption_at_10_per_μm_eV": 5.24, "direct_absorption_at_589_nm_per_μm": 0, "efficiency_of_an_ideal_solar_cell_0.5_μm_thick_by_direct_absorption_percent": 0.1}, "structure": {"cell": {"a": 3.849, "c": 12.441}, "sites": [["Pr", "4e", 0, 0, 0.3645], ["Ni", "2a", 0, 0, 0], ["O", "4c", 0, 0.5, 0], ["O", "4e", 0, 0, 0.1767]], "relaxed_in": "r²SCAN+U (U = 2.4 eV on Ni)", "starting_structure": "a calculated one from the Materials Project"}, "ground_state": {"method": "r²SCAN+U", "program": "our DFT code", "energy_above_hull_meV_per_atom": 21, "magnetic_order_without_4f_moments": "antiferromagnetic"}, "notes_on_the_results": {"notes": ["Every transition is moved up by 0.84 eV, which makes the least direct gap 3.05 eV, as in HSE06. The band gap in HSE06 is 2.39 eV, and without phonons nothing is absorbed between the two.", "The transition across r²SCAN+U's least direct gap is forbidden or nearly so: its Kane energy 2|p|²/m is under 0.01 eV. The first transition at that point whose mean Kane energy is 1 eV or more lies 2.53 eV higher.", "Direct absorption that is under 1 per μm, but can still matter in a thick piece, begins at the least direct gap of 3.05 eV.", "Some polarisation reaches 1 per μm at 4.20 eV, and at 4.78 eV all of them do, a spread of 0.57 eV. By axis, it is first reached at 4.21 eV across c and 4.78 eV along c.", "Up to 10 eV, the mean ε₂, smoothed, has a peak of 7.7 at 8.4 eV.", "The mean index rises by 0.0392 from 656 to 486 nm, for an Abbe number of 30.8, which doesn't count, since with phonons the crystal would absorb some of that light across its indirect gap.", "Sunlight (AM1.5G) offers 7.7 mA/cm² above the band gap of 2.39 eV, of which a film 500 nm thick on a mirror, with no reflection at its front, absorbs 0.1 by direct transitions. With only the radiative loss of a perfect absorber with that gap, a film's efficiency would be 0.1%. With so indirect a gap a real film also absorbs with a phonon's help, as silicon does, and could be far more efficient.", "The remaining notes are on the crystal's structure and ground state.", "Another structure of this formula, a measured one (COD 1006010) in space group Cmce, lies 8 meV per atom below the crystal."]}, "run_times": {"this_property": ["Our DFT code, HSE06 single point with band energies (14 atoms, 36 k-points, bands at 3 k-points, spin-polarised): 2.5 min on 16 vCPUs (AMD EPYC).", "Our DFT code, r²SCAN+U single point with independent-particle optics, 2 runs (14 atoms, 200 k-points, spin-polarised): 17 s (1 k-point for the optics, 51 empty bands) and 5.2 min (71 empty bands) on 16 vCPUs (AMD EPYC).", "Together these used 2.1 vCPU-hours."]}}